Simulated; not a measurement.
{"formula": "Hf2Se3", "space_group": "C2/c", "property": "Bader charges", "method": {"name": "r²SCAN, with Bader's analysis of the density", "program": "our DFT code", "known_error": "In our tests on over 100 crystals, our DFT code's and VASP's mean charges of an element differed by 0.01 e in the median, and by about 0.3 e at most, in perchlorates, where our DFT code's match a calculation with all the electrons."}, "notes": ["A Bader charge is not an oxidation state: in a salt it's usually smaller, and in an alloy it also counts how the atoms share the space.", "Our own script averages the atoms' charges, and gives any maximum of the density on a bond between two like atoms of a non-metal or metalloid to those atoms.", "Electrons between the atoms, as in an electride, count as an atom's unless the density has a maximum there.", "The values leave out spin–orbit coupling."], "values": {"mean_charges_e": {"Hf": 1.86, "Se": -1.24}, "mean_basin_volumes_Å3": {"Hf": 13.9, "Se": 28.0}}, "structure": {"cell": {"a": 6.529, "b": 11.262, "c": 6.457, "beta": 109.58}, "sites": [["Hf", "4e", 0, 0.2469, 0.25], ["Hf", "4e", 0, 0.9192, 0.25], ["Se", "4c", 0.25, 0.25, 0], ["Se", "8f", 0.236, 0.4208, 0.5023]], "relaxed_in": "r²SCAN", "starting_structure": "a calculated one from the Alexandria database"}, "ground_state": {"method": "r²SCAN", "program": "our DFT code", "energy_above_hull_meV_per_atom": 84, "magnetic_order": "none"}, "notes_on_the_results": {"notes": ["The remaining notes are on the crystal's structure and ground state.", "Another structure of this formula, one from the Materials Project in space group Cc, lies 66 meV per atom below the crystal."]}, "run_times": {"this_property": ["Our DFT code, r²SCAN single point with Bader charges (10 atoms, 432 k-points): 27 s on 16 vCPUs (Intel Xeon)."]}}